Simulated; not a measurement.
{"formula": "HfZrS4", "space_group": "C2/m", "property": "band gap under pressure", "method": {"name": "r²SCAN+rVV10, from cells of slightly less and more volume with the shape and atoms relaxed, at 0 K", "program": "dft", "known_error": "In our tests of r²SCAN on nine mostly stiff crystals without moments, the gap's dE/d ln V was on average 1.0 eV from the measured one and its dE/dP 7 meV per GPa, though a soft crystal's error per GPa can be many times that."}, "notes": ["Its molecules, chains or layers are only weakly bound to one another, so the modulus, and any slope per GPa, is rough.", "The slopes leave out spin–orbit coupling, which can change them.", "The remaining notes are on the crystal's structure and ground state.", "The gap in r²SCAN+rVV10 is typically 20 to 30% too narrow, by our tests."], "values": {"gap_slope_with_pressure_meV_per_GPa": -182, "gap_slope_with_log_volume_eV": 5.02, "least_direct_gap_slope_with_log_volume_eV": 1.82, "hydrostatic_bulk_modulus_GPa": 27.6}, "structure": {"cell": {"a": 12.184, "b": 3.655, "c": 6.333, "beta": 99.98}, "sites": [["Hf", "2a", 0, 0, 0], ["Zr", "2d", 0, 0.5, 0.5], ["S", "4i", 0.1201, 0, 0.3706], ["S", "4i", 0.3804, 0, 0.1241]], "relaxed_in": "r²SCAN+rVV10", "starting_structure": "a calculated one from the Alexandria database"}, "ground_state": {"method": "r²SCAN+rVV10", "program": "dft", "energy_above_hull_meV_per_atom": 8, "band_gap_eV": 1.15, "band_gap_with_spin_orbit_eV": 1.14, "magnetic_order": "none"}, "notes_on_the_results": {"notes": ["With 2% less and more volume (steps of 0.02 in ln V), and the shape and atoms relaxed, the pressure changes by +0.62 and −0.48 GPa, which is a bulk modulus of 27.6 GPa. Each 1% of volume changes a by 0.76%, b by 0.11% and c by 0.11%, and the angles too.", "The r²SCAN+rVV10 gap changes by −103 meV when squeezed and by +97 meV when stretched, so dE/d ln V is 5.02 eV and dE/dP is −182.1 meV per GPa.", "The least direct gap changes by −36 meV when squeezed and by +37 meV when stretched, so its dE/d ln V is 1.82 eV and its dE/dP is −66.1 meV per GPa."]}, "run_times": {"this_property": ["r²SCAN+rVV10 relaxation in a fixed cell, 7 runs (6 atoms, 270 k-points): from 6 s (1 step) to 10 s (2 steps) on 16 vCPUs (AMD EPYC), summing to 63 s.", "r²SCAN+rVV10 single point with band energies, 3 runs (6 atoms, 80 k-points, bands at 45 k-points): 8 to 10 s each on 4 vCPUs (AMD EPYC), summing to 27 s.", "Together these used 19 vCPU-minutes."]}}